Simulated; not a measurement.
{"formula": "V2O5", "space_group": "Pnma", "property": "phonon spectrum", "method": {"name": "harmonic phonons by finite displacements in r²SCAN", "program": "The DFT code for the forces and phonopy 4.13 for the interpolation, with our own scripts for the force constants and sums", "known_error": "In our tests of r²SCAN on insulators without moments, the highest optical frequency at Γ, without any longitudinal shift, was typically 1.3% from the measured one (91 crystals) and the entropy at 298 K 1.2% (62), with nine in ten within about 6 and 4%, but one soft polar mode was 30% too low."}, "notes": ["The force constants are from frozen waves at 8 distinct wavevectors, on a superlattice that is at least 12 Å across.", "The LO–TO splitting is from Born charges and ε∞ found by perturbation theory with r²SCAN.", "The sums over the modes are given whether or not the crystal survives to each temperature, and leave out anharmonicity and thermal expansion.", "An instability between the calculated wavevectors could be missed, as could a weak one to a uniform strain.", "The Debye temperature is that of a Debye spectrum with the same mean frequency, and can lie far from the usual one, which rests on the sound waves.", "Wavevectors q are in the reciprocal axes of the conventional cell.", "The remaining notes are on the crystal's structure and ground state.", "A crystal with this formula and space group has been made, but this one began from another, predicted structure, and needn't have the same arrangement of atoms.", "The gap in r²SCAN is typically 20 to 30% too narrow, by our tests."], "caution": "Some of these results are doubtful; see the notes after them.", "values": {"has_imaginary_modes": false, "highest_frequency_cm-1": 1084, "optical_frequencies_at_gamma_cm-1": [54, 58, 67, 79, 95, 103, 110, 112, 114, 118, 126, 135, 136, 139, 140, 151, 173, 176, 184, 219, 222, 228, 234, 236, 255, 258, 259, 265, 267, 268, 277, 278, 278, 289, 311, 313, 318, 328, 329, 344, 348, 353, 356, 359, 363, 383, 385, 390, 390, 406, 408, 413, 418, 423, 425, 444, 445, 453, 475, 494, 527, 673, 685, 730, 730, 734, 734, 746, 767, 782, 856, 920, 925, 933, 946, 962, 973, 1013, 1023, 1074, 1084], "frequencies_at_zone_boundary_cm-1": {"q = (1/2, 0, 1/2)": [35, 35, 49, 49, 64, 64, 79, 79, 94, 94, 105, 105, 129, 129, 139, 139, 148, 148, 168, 168, 173, 173, 224, 224, 242, 242, 249, 249, 253, 253, 271, 271, 273, 273, 285, 285, 307, 307, 312, 312, 331, 331, 343, 343, 347, 347, 348, 348, 384, 384, 390, 390, 407, 407, 417, 417, 420, 420, 449, 449, 493, 493, 524, 524, 719, 719, 732, 732, 738, 738, 772, 772, 825, 825, 916, 916, 956, 956, 957, 957, 1054, 1054, 1069, 1069], "q = (1/2, 0, 0)": [45, 45, 47, 47, 76, 76, 79, 79, 92, 92, 105, 105, 122, 122, 126, 126, 154, 154, 160, 160, 185, 185, 229, 229, 236, 236, 251, 251, 252, 252, 258, 258, 286, 286, 289, 289, 297, 297, 322, 322, 335, 335, 343, 343, 352, 352, 364, 364, 390, 390, 396, 396, 407, 407, 418, 418, 421, 421, 448, 448, 473, 473, 512, 512, 679, 679, 729, 729, 741, 741, 775, 775, 850, 850, 923, 923, 945, 945, 960, 960, 1055, 1055, 1074, 1074], "q = (0, 0, 1/2)": [48, 48, 59, 59, 63, 63, 74, 74, 97, 97, 104, 104, 121, 121, 128, 128, 158, 158, 162, 162, 183, 183, 229, 229, 231, 231, 239, 239, 254, 254, 259, 259, 274, 274, 292, 292, 311, 311, 323, 323, 326, 326, 332, 332, 350, 350, 358, 358, 385, 385, 390, 390, 406, 406, 417, 417, 420, 420, 458, 458, 491, 491, 514, 514, 717, 717, 731, 731, 739, 739, 774, 774, 842, 842, 928, 928, 951, 951, 981, 981, 1018, 1018, 1081, 1081], "q = (0, 1/2, 1/2)": [49, 49, 60, 60, 72, 72, 114, 114, 125, 125, 130, 130, 147, 147, 151, 151, 165, 165, 172, 172, 178, 178, 214, 214, 228, 228, 236, 236, 253, 253, 270, 270, 276, 276, 307, 307, 316, 316, 317, 317, 335, 335, 350, 350, 353, 353, 365, 365, 375, 375, 379, 379, 414, 414, 426, 426, 447, 447, 468, 468, 486, 486, 519, 519, 668, 668, 683, 683, 756, 756, 761, 761, 914, 914, 928, 928, 953, 953, 989, 989, 1020, 1020, 1079, 1079], "q = (0, 1/2, 0)": [65, 65, 73, 73, 88, 88, 99, 99, 118, 118, 145, 145, 145, 145, 150, 150, 156, 156, 184, 184, 185, 185, 185, 185, 234, 234, 236, 236, 260, 260, 262, 262, 286, 286, 293, 293, 319, 319, 325, 325, 329, 329, 340, 340, 368, 368, 369, 369, 376, 376, 377, 377, 415, 415, 426, 426, 451, 451, 463, 463, 497, 497, 498, 498, 670, 670, 688, 688, 756, 756, 762, 762, 921, 921, 944, 944, 944, 944, 984, 984, 1020, 1020, 1079, 1079], "q = (1/2, 1/2, 1/2)": [71, 71, 71, 71, 83, 83, 83, 83, 130, 130, 130, 130, 151, 151, 151, 151, 157, 157, 157, 157, 200, 200, 200, 200, 232, 232, 232, 232, 265, 265, 265, 265, 292, 292, 292, 292, 320, 320, 320, 320, 338, 338, 338, 338, 364, 364, 364, 364, 377, 377, 377, 377, 421, 421, 421, 421, 450, 450, 450, 450, 508, 508, 508, 508, 678, 678, 678, 678, 757, 757, 757, 757, 916, 916, 916, 916, 963, 963, 963, 963, 1060, 1060, 1060, 1060], "q = (1/2, 1/2, 0)": [72, 72, 72, 72, 86, 86, 86, 86, 130, 130, 130, 130, 143, 143, 143, 143, 166, 166, 166, 166, 212, 212, 212, 212, 223, 223, 223, 223, 258, 258, 258, 258, 294, 294, 294, 294, 314, 314, 314, 314, 340, 340, 340, 340, 365, 365, 365, 365, 379, 379, 379, 379, 419, 419, 419, 419, 462, 462, 462, 462, 493, 493, 493, 493, 676, 676, 676, 676, 761, 761, 761, 761, 925, 925, 925, 925, 957, 957, 957, 957, 1061, 1061, 1061, 1061]}, "dispersion_cm-1": {"(ζ, 0, 0)": {"ζ = 0": [0, 0, 0, 54, 58, 67, 79, 95, 103, 110, 112, 114, 118, 128, 135, 136, 139, 140, 151, 176, 184, 192, 219, 222, 232, 234, 236, 255, 259, 260, 265, 267, 268, 277, 278, 278, 311, 313, 318, 328, 329, 344, 348, 353, 356, 358, 359, 363, 383, 385, 390, 399, 406, 408, 413, 418, 423, 425, 444, 453, 466, 475, 503, 527, 673, 685, 730, 730, 734, 746, 767, 782, 846, 856, 920, 925, 933, 946, 962, 993, 1013, 1063, 1074, 1084], "ζ = 1/4*": [26, 30, 30, 54, 63, 70, 82, 92, 99, 103, 108, 109, 114, 124, 128, 134, 145, 148, 165, 169, 171, 198, 222, 227, 234, 236, 239, 257, 257, 259, 261, 262, 267, 275, 283, 290, 308, 312, 313, 329, 334, 339, 340, 350, 354, 355, 360, 365, 387, 389, 390, 399, 406, 408, 415, 418, 422, 424, 445, 452, 470, 474, 504, 523, 674, 683, 730, 730, 737, 745, 769, 780, 847, 854, 920, 929, 931, 951, 958, 976, 1032, 1066, 1070, 1081], "ζ = 1/2": [45, 45, 47, 47, 76, 76, 79, 79, 92, 92, 105, 105, 122, 122, 126, 126, 154, 154, 160, 160, 185, 185, 229, 229, 236, 236, 251, 251, 252, 252, 258, 258, 286, 286, 289, 289, 297, 297, 322, 322, 335, 335, 343, 343, 352, 352, 364, 364, 390, 390, 396, 396, 407, 407, 418, 418, 421, 421, 448, 448, 473, 473, 512, 512, 679, 679, 729, 729, 741, 741, 775, 775, 850, 850, 923, 923, 945, 945, 960, 960, 1055, 1055, 1074, 1074]}, "(0, ζ, 0)": {"ζ = 0": [0, 0, 0, 54, 58, 67, 79, 95, 103, 110, 112, 114, 118, 126, 136, 139, 140, 143, 151, 173, 176, 184, 219, 222, 228, 234, 236, 255, 258, 259, 267, 268, 277, 278, 278, 286, 289, 311, 313, 318, 329, 344, 348, 353, 356, 358, 360, 363, 383, 385, 390, 390, 408, 413, 418, 423, 425, 444, 445, 453, 475, 494, 527, 554, 673, 685, 730, 734, 734, 746, 767, 782, 856, 920, 925, 933, 946, 962, 973, 985, 1013, 1023, 1074, 1084], "ζ = 1/4*": [36, 42, 67, 79, 79, 84, 100, 104, 105, 111, 115, 123, 126, 139, 146, 147, 155, 157, 165, 165, 185, 189, 207, 208, 222, 234, 235, 254, 256, 259, 261, 266, 281, 285, 285, 289, 292, 314, 316, 322, 336, 340, 347, 350, 356, 357, 361, 371, 373, 374, 383, 403, 405, 412, 426, 436, 440, 445, 451, 453, 481, 491, 518, 532, 671, 675, 703, 717, 746, 749, 763, 777, 882, 928, 929, 935, 948, 958, 978, 984, 1015, 1022, 1075, 1082], "ζ = 1/2": [65, 65, 73, 73, 88, 88, 99, 99, 118, 118, 145, 145, 145, 145, 150, 150, 156, 156, 184, 184, 185, 185, 185, 185, 234, 234, 236, 236, 260, 260, 262, 262, 286, 286, 293, 293, 319, 319, 325, 325, 329, 329, 340, 340, 368, 368, 369, 369, 376, 376, 377, 377, 415, 415, 426, 426, 451, 451, 463, 463, 497, 497, 498, 498, 670, 670, 688, 688, 756, 756, 762, 762, 921, 921, 944, 944, 944, 944, 984, 984, 1020, 1020, 1079, 1079]}, "(0, 0, ζ)": {"ζ = 0": [0, 0, 0, 54, 58, 67, 79, 95, 106, 110, 112, 114, 118, 126, 135, 136, 139, 140, 151, 173, 176, 184, 222, 227, 228, 234, 236, 255, 258, 259, 265, 268, 269, 277, 278, 278, 289, 311, 313, 318, 328, 329, 344, 348, 353, 356, 359, 367, 383, 390, 390, 401, 406, 408, 413, 418, 423, 425, 444, 445, 472, 494, 527, 538, 673, 730, 730, 734, 734, 746, 767, 782, 837, 856, 920, 932, 946, 962, 973, 987, 1013, 1023, 1079, 1084], "ζ = 1/4*": [30, 32, 34, 50, 58, 75, 83, 88, 98, 99, 107, 110, 114, 127, 133, 142, 146, 147, 156, 162, 182, 183, 226, 229, 229, 233, 240, 243, 256, 259, 260, 261, 267, 281, 286, 287, 293, 315, 316, 318, 329, 332, 337, 342, 347, 352, 361, 364, 386, 388, 390, 391, 406, 407, 413, 418, 422, 424, 450, 453, 479, 494, 521, 528, 690, 731, 731, 731, 735, 744, 769, 779, 837, 852, 924, 930, 946, 959, 976, 985, 1015, 1021, 1079, 1083], "ζ = 1/2": [48, 48, 59, 59, 63, 63, 74, 74, 97, 97, 104, 104, 121, 121, 128, 128, 158, 158, 162, 162, 183, 183, 229, 229, 231, 231, 239, 239, 254, 254, 259, 259, 274, 274, 292, 292, 311, 311, 323, 323, 326, 326, 332, 332, 350, 350, 358, 358, 385, 385, 390, 390, 406, 406, 417, 417, 420, 420, 458, 458, 491, 491, 514, 514, 717, 717, 731, 731, 739, 739, 774, 774, 842, 842, 928, 928, 951, 951, 981, 981, 1018, 1018, 1081, 1081]}}, "density_of_states": {"bin_width_cm-1": 100, "percent_of_modes": [10, 16, 16, 19, 12, 2, 3, 7, 2, 8, 5]}, "mean_frequency_cm-1": 413, "mean_frequency_by_element_cm-1": {"V": 373, "O": 429}, "debye_temperature_of_the_mean_frequency_K": 792, "widest_gap_cm-1": 104, "branch_groups": [{"branches": 64, "range_cm-1": [0, 554], "kinetic_energy_percent": {"O": 71, "V": 29}}, {"branches": 8, "range_cm-1": [658, 782], "kinetic_energy_percent": {"O": 59, "V": 41}}, {"branches": 8, "range_cm-1": [822, 993], "kinetic_energy_percent": {"O": 86, "V": 14}}, {"branches": 4, "range_cm-1": [1013, 1084], "kinetic_energy_percent": {"O": 77, "V": 23}}], "zero_point_energy_meV_per_atom": 76.8, "vibrational_free_energy_meV_per_atom": {"50 K": 77, "100 K": 75, "200 K": 65, "298 K": 49, "600 K": -36, "1000 K": -201}, "vibrational_entropy_J_per_K_mol_atoms": {"50 K": 1.7, "100 K": 5.3, "200 K": 12.9, "298 K": 19.3, "600 K": 33.6, "1000 K": 45.4}, "isochoric_heat_capacity_J_per_K_mol_atoms": {"50 K": 3.1, "100 K": 7.7, "200 K": 14.3, "298 K": 17.9, "600 K": 22.4, "1000 K": 23.9}, "isochoric_specific_heat_at_298_K_J_per_g_K": 0.688, "mean_on_site_force_constant_N_per_m": {"V": 652, "O": 254}, "rms_displacement_along_one_axis_at_298_K_Å": null, "rms_displacement_along_one_axis_at_0_K_Å": null, "rms_displacement_by_axis_at_298_K_Å": null}, "measured": ["Measured on V2O5 (Pmmn): heat capacity 127.7 J/(mol K) (298 K).", "Measured on V2O5 (Pmmn): heat capacity 127.3 J/(mol K) (298 K).", "Measured on V2O5 (Pmmn): heat capacity 127.63 J/(mol K) (298 K).", "Measured on V2O5 (layered V2O5 (PDF 41-1426), Pmmn): highest zone-centre phonon 996 cm⁻¹ (powder, operando Raman spectroscopy).", "Measured on V2O5 (Pmmn): highest zone-centre phonon 992 cm⁻¹ (Raman spectroscopy).", "Measured on V2O5 (Pmmn): standard entropy 31.3 cal/(mol K), or 18.7 J/(K·mol of atoms) (298.15 K).", "Measured on V2O5 (Pmmn): standard entropy 131 J/(mol K) (298 K).", "Measured on V2O5 (Pmmn): standard entropy 130.6 J/(mol K) (298 K)."], "structure": {"cell": {"a": 7.952, "b": 6.455, "c": 7.514}, "sites": [["V", "4c", 0.1193, 0.25, 0.1185], ["V", "4c", 0.3257, 0.25, 0.7349], ["O", "4c", 0.1394, 0.25, 0.6637], ["O", "4c", 0.2889, 0.25, 0.9782], ["O", "4c", 0.4464, 0.25, 0.5112], ["O", "8d", 0.1229, 0.0314, 0.2475]], "relaxed_in": "r²SCAN", "starting_structure": "a calculated one from the Materials Project"}, "ground_state": {"method": "r²SCAN", "program": "dft", "energy_above_hull_meV_per_atom": 19, "magnetic_order": "none"}, "notes_on_the_results": {"notes": ["No mode is imaginary at the wavevectors that were calculated. Between them the interpolation dips to 35i cm⁻¹ in a few modes, which is probably its own error. Calculated directly at q = (1/4, 0, 1/4), where it gave 32i, the lowest mode is 27 cm⁻¹.", "The optical frequencies at Γ are without the shift of the longitudinal modes, which takes none above the highest.", "The zone's boundary is listed only where a wave doubles the cell. The softest mode there has 53% of its kinetic energy on O and 47% on V, and moves the atoms mostly along b. O moves furthest.", "The displacements are unsettled and may be far off, and the sums at 50 to 200 K are less sure than the rest, since they rest on the longest waves, which the interpolation makes too soft.", "The dispersion's lines are in the reciprocal axes of the conventional cell, and run from Γ up to the wave that doubles the primitive cell. A point with * is interpolated, which is least sure for the lowest branches, and can make a real mode imaginary. At ζ = 0 the longitudinal modes have their shift for that direction. Here the interpolation may well make the lowest modes too soft.", "The remaining notes are on the crystal's structure and ground state.", "The crystal lies 19 meV per atom above another structure of this formula, one from our own calculations in space group P4/n.", "Another structure of this formula, a measured one (COD 2020756) in space group Pmmn, lies 7 meV per atom below the crystal."]}, "run_times": {"this_property": ["r²SCAN single point, 2 runs (28 atoms): 27 s (64 k-points) and 29 s (72 k-points) on 4 vCPUs (AMD EPYC).", "r²SCAN single point, 135 runs: from 13 s (28 atoms, 64 k-points) to 2.1 min (112 atoms, 18 k-points) on 16 vCPUs, summing to 96 min.", "r²SCAN DFPT permittivity and Born charges with their ground state (28 atoms, 48 k-points, further k-points of its own for the field's response): 22 s on 16 vCPUs (AMD EPYC).", "phonopy, phonon spectrum and thermal properties from given force constants (28 atoms): 6 s on 4 vCPUs (AMD EPYC).", "phonopy, phonon density of states from given force constants (28 atoms): 2 s on 4 vCPUs (AMD EPYC).", "phonopy, phonon dispersion from given force constants (28 atoms): 2 s on 4 vCPUs (AMD EPYC).", "Together these used 26 vCPU-hours."]}}